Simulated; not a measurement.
{"formula": "KGaH2", "space_group": "Cmcm", "property": "band gap under pressure", "method": {"name": "r²SCAN, from cells of slightly less and more volume with the shape and atoms relaxed, at 0 K", "program": "dft", "known_error": "In our tests of r²SCAN on nine mostly stiff crystals without moments, the gap's dE/d ln V was on average 1.0 eV from the measured one and its dE/dP 7 meV per GPa, though a soft crystal's error per GPa can be many times that."}, "notes": ["The remaining notes are on the crystal's structure and ground state.", "The gap in r²SCAN is typically 20 to 30% too narrow, by our tests."], "values": {"gap_slope_with_pressure_meV_per_GPa": 99.4, "gap_slope_with_log_volume_eV": -1.99, "least_direct_gap_slope_with_log_volume_eV": -2.07, "hydrostatic_bulk_modulus_GPa": 20.1}, "structure": {"cell": {"a": 5.39, "b": 11.803, "c": 4.522}, "sites": [["K", "4c", 0, 0.1478, 0.25], ["Ga", "4c", 0, 0.4511, 0.25], ["H", "8g", 0.2291, 0.3599, 0.25]], "relaxed_in": "r²SCAN", "starting_structure": "a calculated one from the Materials Cloud three-dimensional crystals database, as copied in the data set Massive Atomic Diversity"}, "ground_state": {"method": "r²SCAN", "program": "dft", "energy_above_hull_meV_per_atom": 0, "band_gap_eV": 1.46, "magnetic_order": "none"}, "notes_on_the_results": {"notes": ["With 2% less and more volume (steps of 0.02 in ln V), and the shape and atoms relaxed, the pressure changes by +0.42 and −0.38 GPa, which is a bulk modulus of 20.1 GPa. Each 1% of volume changes a by 0.40%, b by 0.46% and c by 0.14%.", "The r²SCAN gap changes by +39 meV when squeezed and by −41 meV when stretched, so dE/d ln V is −1.99 eV and dE/dP is 99.4 meV per GPa.", "The least direct gap changes by +40 meV when squeezed and by −42 meV when stretched, so its dE/d ln V is −2.07 eV and its dE/dP is 103.3 meV per GPa."]}, "run_times": {"this_property": ["r²SCAN relaxation in a fixed cell, 6 runs (8 atoms, 256 k-points): from 5 s (2 steps) to 9 s (5 steps) on 16 vCPUs (AMD EPYC), summing to 45 s.", "r²SCAN single point with band energies, 3 runs (8 atoms, 75 k-points): from 7 s (bands at 32 k-points) to 9 s (bands at 45 k-points) on 4 vCPUs (AMD EPYC), summing to 24 s.", "Together these used 14 vCPU-minutes."]}}